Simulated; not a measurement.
{"formula": "CuCrO2", "space_group": "R-3m", "property": "relaxed structure and ground state", "method": {"name": "PBE", "program": "dft", "in_general": "The crystal is relaxed with density functional theory in a plane-wave PAW code, using PBE, a GGA functional, with spin. DFT starts from a learned potential's guess (PET-MAD or PET-OMat) where that lies near the starting structure, and from the starting structure too where the guess goes far. A few collinear magnetic orders are tried wherever a moment survives, and the relaxation keeps the starting symmetry unless such an order lowers it. All this is at 0 K, for perfectly ordered crystals, without zero-point energy, spin–orbit coupling, a Hubbard U or long-range dispersion forces."}, "caution": "Some of these results are doubtful; see the notes after them.", "structure": {"cell": {"a": 2.97, "c": 17.324}, "sites": [["Cu", "3a", 0, 0, 0], ["Cr", "3b", 0, 0, 0.5], ["O", "6c", 0, 0, 0.1073]], "relaxed_in": "PBE", "starting_structure": "a measured one from the Crystallography Open Database", "before_relaxation": {"space_group": "R-3m", "cell": {"a": 2.973, "c": 17.1}, "sites": [["Cu", "3a", 0, 0, 0], ["Cr", "3b", 0, 0, 0.5], ["O", "6c", 0, 0, 0.1079]]}}, "values": {"volume_Å3_per_atom": 11.03, "density_g_per_cm3": 5.55, "formation_energy_eV_per_atom": -1.424, "band_gap_eV": 1.34, "least_direct_gap_eV": 1.57, "magnetic_order": "antiferromagnetic", "net_spin_moment_μB_per_formula_unit": 0.0, "largest_atomic_spin_moment_μB": 2.33}, "measured": ["Measured at an unlisted temperature: a = 2.973 Å and c = 17.100 Å (Zeitschrift für Kristallographie 211, 482, 1996; COD 8104066). The relaxed volume is 1.1% larger. In the measured cell, the relaxed fractional coordinates put every atom within 0.01 Å of its measured place."], "notes_on_the_results": {"notes": ["Relaxed CuCrO₂: space group R-3m, 4 atoms in the primitive cell, 11.03 Å³ per atom, 5.55 g/cm³", "Neighbours: Cu has 2 O at 1.86 Å (180° apart). Cr has 6 O at 2.00 Å [CrO₆ octahedron, angles 84 to 96°]. O has 1 Cu at 1.86 Å and 3 Cr at 2.00 Å. The shortest Cu–Cu distance is 2.97 Å, Cr–Cr 2.97 Å and Cu–Cr 3.36 Å.", "Formation energy: −1.424 eV per atom, from fcc Cu (space group Fm-3m), antiferromagnetic bcc Cr (space group Im-3m) and O₂ molecules.", "Magnetism: antiferromagnetic, with no net moment. Spins are opposed in 2/3 of the Cr–Cr pairs at 2.97 Å. The spins form (110) layers 1.5 Å apart, two up and two down. The moments within atomic spheres, whose radii are about 0.4 of each atom's shortest bond and so grow with it, are Cr ±2.33 μB.", "This is the lowest state found from ten collinear starts. On the structure relaxed from parallel spins, rougher runs with fewer k-points give the states these energies in meV per Cr, by the share of Cr–Cr pairs that are opposed: this order (2/3 at 3.01 Å, 1/3 at 5.22 Å and 1/3 at 5.96 Å), −23; 2/3 at 3.01 Å, 1/3 at 5.22 Å and half at 5.96 Å, −22; 2/3 at 3.01 Å, 1/3 at 5.22 Å and 2/3 at 5.96 Å, −22; 2/3 at 3.01 Å, 2/3 at 5.22 Å and 2/3 at 5.96 Å, −19.5; parallel, 0. With each relaxed and with the full k-points, this state lies 40 meV per Cr below parallel spins. The list leaves out further states, from −19.4 up.", "By our own fit to the orders' energies, the Cr–Cr pairs at 3.01 Å favour opposed spins, yet this order has 1/3 of them parallel. So a non-collinear order, which this search leaves out, is likely to be lower on the undistorted crystal, although this order's distortion can make up for that.", "This order strains the crystal by up to 0.7% and shifts atoms by up to 0.03 Å, which is averaged out in the structure above.", "Band gap (PBE): 1.34 eV, indirect. The least direct gap is 1.57 eV. That is in the zone of the magnetic cell, which is 4 times as large as the crystal's primitive cell and folds its bands."]}, "run_times": {"this_calculation": ["PBE single point, 17 runs: from 1 s (4 atoms, 196 k-points, light settings) to 30 s (16 atoms, 64 k-points, spin-polarised, light settings) on 4 vCPUs, summing to 2.8 min.", "PBE single point (16 atoms, 216 k-points, spin-polarised): 20 s on 16 vCPUs (Intel Xeon).", "PBE relaxation, 3 runs (spin-polarised): from 8 s (4 atoms, 256 k-points, 6 steps) to 17 s (8 atoms, 120 k-points, 7 steps) on 4 vCPUs (AMD EPYC), summing to 39 s.", "PBE relaxation (16 atoms, 60 k-points, spin-polarised, 7 steps): 46 s on 16 vCPUs (AMD EPYC).", "PBE single point with band energies, 3 runs (16 atoms, 216 k-points, spin-polarised): from 12 s (bands at 17 k-points) to 31 s (bands at 117 k-points) on 16 vCPUs, summing to 69 s.", "Together these used 50 vCPU-minutes."]}}